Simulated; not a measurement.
{"formula": "ScTe", "space_group": "P6_3/mmc", "property": "a calculation that gave no result", "of": {"calculation": "a core-hole calculation", "settings": {"element": "Sc", "functional": "hse06"}}, "method": {"name": "a core-hole calculation in HSE06, for the crystal as relaxed in r²SCAN+rVV10", "program": "dft"}, "structure": {"cell": {"a": 4.116, "c": 6.902}, "sites": [["Sc", "2a", 0, 0, 0], ["Te", "2c", "1/3", "2/3", 0.25]], "relaxed_in": "r²SCAN+rVV10", "starting_structure": "a calculated one from the Materials Project"}, "ground_state": {"method": "r²SCAN+rVV10", "program": "dft", "energy_above_hull_meV_per_atom": 0, "magnetic_order": "none"}, "notes_on_the_results": {"notes": ["The DFT code gave no binding energy, since with the hole the supercell's moments or occupations changed by more than it allows for a hole.", "The remaining notes are on the crystal's structure and ground state.", "Another structure of this formula, a measured one (COD 2018282) in space group P6_3/mmc too but with its atoms arranged differently, lies 17 meV per atom above the crystal."]}, "run_times": {"this_calculation": ["HSE06 single point (4 atoms, 288 k-points): 67 s on 16 vCPUs (AMD EPYC).", "HSE06 ΔSCF core-level binding energy from a ground state and a spin-polarised core-hole run, with its final state rejected (48 atoms, 24 k-points): 3.0 h on 32 vCPUs (Intel Xeon).", "Together these used 96 vCPU-hours."]}}